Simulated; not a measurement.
{"formula": "Ca3Mg7Sn4", "space_group": "C2/m", "property": "electric field gradients and quadrupole couplings", "method": {"name": "r²SCAN", "program": "dft", "known_error": "In our tests on 74 crystals, 83 quadrupole couplings of various elements lay typically 10% from the measured ones, and within 25% four times in five, though small ones can be far off."}, "notes": ["The gradients are for atoms at rest. Vzz is the tensor's principal value of largest size. A coupling is the size of eQVzz/h, for the isotope's tabulated quadrupole moment Q (Stone, IAEA, INDC(NDS)-0833, 2021). A site's number counts its element's sites in the structure's order.", "Spin–orbit coupling is left out, which can move the gradients at and beside Sn. In our tests it moved some heavy elements' by next to nothing, and Bi's in Bi₂Se₃ by over half."], "caution": "Some of these results are doubtful; see the notes after them.", "structure": {"cell": {"a": 17.497, "b": 4.621, "c": 10.842, "beta": 124.5}, "sites": [["Ca", "2a", 0, 0, 0], ["Ca", "4i", 0.3042, 0, 0.2972], ["Mg", "2c", 0, 0, 0.5], ["Mg", "4i", 0.163, 0, 0.4329], ["Mg", "4i", 0.3195, 0, 0.9801], ["Mg", "4i", 0.4889, 0, 0.6899], ["Sn", "4i", 0.1171, 0, 0.8314], ["Sn", "4i", 0.344, 0, 0.7392]], "relaxed_in": "r²SCAN", "starting_structure": "a calculated one from the Alexandria database"}, "values": {"sites": {"Ca1": {"Vzz_1e21_V_per_m2": -0.64, "asymmetry": 0.84, "isotope": "43Ca", "quadrupole_coupling_size_MHz": 0.634, "highest_NQR_line_MHz": 0.126}, "Ca2": {"Vzz_1e21_V_per_m2": 1.44, "asymmetry": 0.02, "isotope": "43Ca", "quadrupole_coupling_size_MHz": 1.43, "highest_NQR_line_MHz": 0.305}, "Mg1": {"Vzz_1e21_V_per_m2": 0.65, "asymmetry": 0.6, "Vzz_axis": "along b", "isotope": "25Mg", "quadrupole_coupling_size_MHz": 3.14, "highest_NQR_line_MHz": 0.887}, "Mg2": {"Vzz_1e21_V_per_m2": 0.78, "asymmetry": 0.18, "Vzz_axis": "at 90° to its shortest bond (to Sn)", "isotope": "25Mg", "quadrupole_coupling_size_MHz": 3.75, "highest_NQR_line_MHz": 1.12}, "Mg3": {"Vzz_1e21_V_per_m2": 0.38, "asymmetry": 0.91, "Vzz_axis": "at 85° to its shortest bond (to Sn)", "isotope": "25Mg", "quadrupole_coupling_size_MHz": 1.82, "highest_NQR_line_MHz": 0.488}, "Mg4": {"Vzz_1e21_V_per_m2": -0.41, "asymmetry": 0.33, "Vzz_axis": "at 19° to its shortest bond (to Sn)", "isotope": "25Mg", "quadrupole_coupling_size_MHz": 2.0, "highest_NQR_line_MHz": 0.587}, "Sn1": {"Vzz_1e21_V_per_m2": 9.72, "asymmetry": 0.2}, "Sn2": {"Vzz_1e21_V_per_m2": 6.63, "asymmetry": 0.59}}}, "ground_state": {"method": "r²SCAN", "program": "dft", "energy_above_hull_meV_per_atom": 52, "magnetic_order": "none"}, "notes_on_the_results": {"notes": ["At Ca1, Ca2, Sn1 and Sn2, a coarser mesh of k-points may change the gradient by up to a quarter, or by 0.04 × 10²¹ V/m² where it is small.", "Where the asymmetry is near 1, Vzz's sign and axis say little."]}, "run_times": {"this_property": ["r²SCAN single point with electric field gradients, 2 runs (14 atoms): 19 s (288 k-points) and 48 s (576 k-points) on 16 vCPUs (Intel Xeon)."]}}